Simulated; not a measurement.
{"formula": "CaNiGe2O6", "space_group": "C2/c", "property": "magnetic ground state among collinear orders", "method": {"name": "r²SCAN+U (U = 2.4 eV on Ni)", "program": "dft", "known_error": "On oxides and halides with a U in our tests, it told rightly whether a magnet has a net moment or is an antiferromagnet in 158 of 184, missed measured ordered moments by 0.3 μB on average, and gave an order to 10 of 11 that really have none. Its competing phases and elements may have used one too. Put on one zero, their energies agreed within 0.13 meV per atom in nine of ten, but about one magnetic run in fifty ended in another state."}, "notes": ["The moments are spins alone, and a site's is that within a sphere whose radius is about 0.4 of its atom's shortest bond.", "A label such as O1 counts that element's sites, in the structure's order.", "In our tests on oxides of divalent Mn or Ni, the gap in r²SCAN with a U was mostly too narrow, by up to 1.8 eV."], "caution": "Some of these results are doubtful; see the notes after them.", "values": {"magnetic_order": "antiferromagnetic", "kind_of_order_is_decided_in_this_method": true, "net_moment_μB_per_formula_unit": 0.0, "site_moments_μB": {"Ni": [1.72, -1.72], "O1": [0.06, -0.06]}, "list_of_orders": [{"order": "the ground state's order (spins opposed in none of the Ni–Ni pairs at 3.13 Å, all at 5.84 Å and all at 6.75 Å)", "energy_meV_per_magnetic_atom": -3.1}, {"order": "spins opposed in half of the Ni–Ni pairs at 3.13 Å, all at 5.84 Å and half at 6.75 Å", "energy_meV_per_magnetic_atom": -1.9}, {"order": "spins opposed in none of the Ni–Ni pairs at 3.13 Å, half at 5.84 Å and half at 6.75 Å", "energy_meV_per_magnetic_atom": -1.6}, {"order": "spins opposed in half of the Ni–Ni pairs at 3.13 Å, half at 5.84 Å and all at 6.75 Å", "energy_meV_per_magnetic_atom": -1.0}, {"order": "spins opposed in all of the Ni–Ni pairs at 3.13 Å, all at 5.84 Å and none at 6.75 Å", "energy_meV_per_magnetic_atom": -0.7}, {"order": "parallel spins", "energy_meV_per_magnetic_atom": 0}]}, "structure": {"cell": {"a": 10.123, "b": 8.917, "c": 5.414, "beta": 105.36}, "sites": [["Ca", "4e", 0, 0.1973, 0.25], ["Ni", "4e", 0, 0.5877, 0.25], ["Ge", "8f", 0.2152, 0.0987, 0.7763], ["O", "8f", 0.108, 0.4098, 0.1328], ["O", "8f", 0.1371, 0.2645, 0.6587], ["O", "8f", 0.1402, 0.0299, 0.0183]], "relaxed_in": "r²SCAN+U (U = 2.4 eV on Ni)", "starting_structure": "a calculated one from the Materials Project"}, "ground_state": {"method": "r²SCAN+U", "program": "dft", "energy_above_hull_meV_per_atom": 6}, "notes_on_the_results": {"notes": ["By their coarse meshes of k-points, the list's energies can be several meV off.", "Spins are parallel out to 5.41 Å, and opposed in all of the Ni–Ni pairs at 5.84 Å and in all at 6.75 Å. The spins form alternating (100) layers, 4.9 Å apart.", "This is the lowest state found from 11 collinear starts. The list's distances and energies, per Ni, are from rougher runs with fewer k-points, on the structure relaxed from parallel spins. With the full k-points, and relaxed only where that promised a gain, this state lies 3.1 meV per Ni below parallel spins. Relaxing this order promised next to no gain, so its structure is the one to which the parallel start relaxed. The list leaves out further states, from −0.4 up."]}}